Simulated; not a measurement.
{"formula": "NaCN", "space_group": "Pmmn", "property": "electric field gradients and quadrupole couplings", "method": {"name": "r²SCAN", "program": "dft", "known_error": "In our tests on 74 crystals, 83 quadrupole couplings of various elements lay typically 10% from the measured ones, and within 25% four times in five, though small ones can be far off."}, "notes": ["The gradients are for atoms at rest. Vzz is the tensor's principal value of largest size. A coupling is the size of eQVzz/h, for the isotope's tabulated quadrupole moment Q (Stone, IAEA, INDC(NDS)-0833, 2021).", "The remaining notes are on the crystal's structure and ground state.", "The gap in r²SCAN is typically 20 to 30% too narrow, by our tests."], "caution": "The crystal's structure or ground state is in some doubt; see the notes after the results.", "values": {"sites": {"Na": {"Vzz_1e21_V_per_m2": 0.58, "asymmetry": 0.75, "Vzz_axis": "along b (towards a neighbouring N)", "isotope": "23Na", "quadrupole_coupling_size_MHz": 1.45, "highest_NQR_line_MHz": 0.789}, "C": {"Vzz_1e21_V_per_m2": -8.09, "asymmetry": 0.02}, "N": {"Vzz_1e21_V_per_m2": -8.71, "asymmetry": 0.09, "isotope": "14N", "quadrupole_coupling_size_MHz": 4.3, "highest_NQR_line_MHz": 3.32}}}, "structure": {"origin_choice": 2, "cell": {"a": 3.604, "b": 5.392, "c": 4.853}, "sites": [["Na", "2a", 0.25, 0.25, 0.2147], ["C", "2b", 0.25, 0.75, 0.3768], ["N", "2b", 0.25, 0.75, 0.1361]], "relaxed_in": "r²SCAN", "starting_structure": "a calculated one from the Materials Project"}, "ground_state": {"method": "r²SCAN", "program": "dft", "energy_above_hull_meV_per_atom": 191, "magnetic_order": "none"}, "notes_on_the_results": {"notes": ["The remaining notes are on the crystal's structure and ground state.", "Learned potentials relaxed some other structures of this formula and put them higher, and DFT didn't calculate them, so one may still be lower."]}, "run_times": {"this_property": ["r²SCAN single point with electric field gradients (6 atoms, 400 k-points): 5 s on 4 vCPUs (AMD EPYC)."]}}